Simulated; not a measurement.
{"formula": "CsGdSiS4", "space_group": "P2_12_12_1", "property": "magnetic ground state among collinear orders", "method": {"name": "r²SCAN+rVV10", "program": "dft", "known_error": "On compounds whose moments are Gd's in our tests, it told rightly whether a magnet has a net moment or is an antiferromagnet in 74 of 88, and gave a net moment to 14 of the 68 antiferromagnets. Its competing phases and elements may have used one too. Put on one zero, their energies agreed within 0.13 meV per atom in nine of ten, but about one magnetic run in fifty ended in another state."}, "notes": ["The moments are spins alone, and a site's is that within a sphere whose radius is about 0.4 of its atom's shortest bond.", "The gap in r²SCAN+rVV10 is typically 20 to 30% too narrow, by our tests."], "caution": "Some of these results are doubtful; see the notes after them.", "structure": {"cell": {"a": 6.348, "b": 6.689, "c": 17.59}, "sites": [["Cs", "4a", -0.0025, 0.01, 0.032], ["Gd", "4a", 0.2076, 0.5178, 0.7279], ["Si", "4a", 0.2106, 0.0193, 0.3343], ["S", "4a", 0.0531, 0.515, 0.0939], ["S", "4a", 0.0682, 0.748, 0.8553], ["S", "4a", 0.1052, 0.2457, 0.8465], ["S", "4a", 0.1134, 0.0696, 0.2205]], "relaxed_in": "r²SCAN+rVV10", "starting_structure": "a measured one from the Crystallography Open Database"}, "values": {"magnetic_order": "antiferromagnetic", "kind_of_order_is_decided_in_this_method": false, "net_moment_μB_per_formula_unit": 0.0, "site_moments_μB": {"Gd": [6.98, -6.98]}, "list_of_orders": [{"order": "the ground state's order (spins opposed in all of the Gd–Gd pairs at 4.33 Å, all at 5.06 Å and none at 8.81 Å)", "energy_meV_per_magnetic_atom": -0.3}, {"order": "spins opposed in all of the Gd–Gd pairs at 4.33 Å, all at 5.06 Å and half at 8.81 Å", "energy_meV_per_magnetic_atom": -0.3}, {"order": "spins opposed in all of the Gd–Gd pairs at 4.33 Å, all at 5.06 Å and all at 8.81 Å", "energy_meV_per_magnetic_atom": -0.3}, {"order": "spins opposed in all of the Gd–Gd pairs at 4.33 Å, none at 5.06 Å and half at 8.81 Å", "energy_meV_per_magnetic_atom": -0.3}, {"order": "parallel spins", "energy_meV_per_magnetic_atom": 0}]}, "ground_state": {"method": "r²SCAN+rVV10", "program": "dft", "energy_above_hull_meV_per_atom": 0}, "notes_on_the_results": {"notes": ["By their coarse meshes of k-points, the list's energies can be several meV off.", "The lowest orders that were compared lie within 1 meV per magnetic atom of each other, so in this method the crystal would order only below about 10 K, if at all, unless other pairs of spins couple more strongly.", "Learned potentials relaxed some other structures of this formula and put them higher, and DFT didn't calculate them, so one may still be lower.", "The magnetic order is undecided, since the lowest states are too close to rank with confidence. One of them has a net moment of 3.5 μB per formula unit, and the values are for another. Spins are opposed in all of the Gd–Gd pairs at 4.33 Å and in all at 5.06 Å. The spins form alternating (010) layers, 3.3 Å apart.", "This is the lowest state found from 15 collinear starts. The list's distances and energies, per Gd, are from rougher runs with fewer k-points, on the structure relaxed from parallel spins. With the full k-points, and relaxed only where that promised a gain, this state lies 0.3 meV per Gd below parallel spins. Relaxing this order promised next to no gain, so its structure is the one to which the parallel start relaxed. The gap depends on the order: in r²SCAN+rVV10 and on the same k-points, another state, with a net moment of 3.5 μB per formula unit, has a gap that is 0.07 eV narrower. The list leaves out further states, from −0.2 up."]}}